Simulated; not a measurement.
{"formula": "Rh6In5Ga", "space_group": "Cmmm", "property": "plasma frequency and Fermi velocity", "method": {"name": "r²SCAN", "program": "The DFT code and BoltzTraP2 26.3.1", "known_error": "In our tests on 28 metals, its plasma frequencies missed the measured ones by 13% in the median and were mostly too high, most of all in the magnets Fe and FeSn, at 1.7 and 2.6 times the measured."}, "notes": ["BoltzTraP2 interpolated the bands from 478 irreducible k-points. The sums over the Fermi surface are at 300 K, without spin–orbit coupling. The plasma frequency is Drude's, unscreened. All electrons are taken to have one mean free path λ, which isn't calculated. Correlations that make electrons heavier are left out."], "values": {"plasma_frequency_eV": 4.47, "rms_fermi_velocity_1e5_m_per_s": 4.49, "resistivity_times_mean_free_path_1e-16_ohm_m2": 15.1, "lowest_plasma_frequency_eV": 4.36, "highest_plasma_frequency_eV": 4.59, "resistivity_times_mean_free_path_along_best_axis_1e-16_ohm_m2": 13.5, "resistivity_times_mean_free_path_along_worst_axis_1e-16_ohm_m2": 17.2}, "structure": {"cell": {"a": 4.503, "b": 13.512, "c": 6.307}, "sites": [["Rh", "4k", 0, 0, 0.2607], ["Rh", "8n", 0, 0.3391, 0.2555], ["In", "2b", 0.5, 0, 0], ["In", "4i", 0, 0.1676, 0], ["In", "4j", 0, 0.1679, 0.5], ["Ga", "2c", 0.5, 0, 0.5]], "relaxed_in": "r²SCAN", "starting_structure": "a calculated one from the Alexandria database"}, "ground_state": {"method": "r²SCAN", "program": "dft", "energy_above_hull_meV_per_atom": 24, "magnetic_order": "none"}, "notes_on_the_results": {"notes": ["The plasma frequency is 4.59 eV along a, 4.46 along b and 4.36 along c, with a root mean square of 4.47. On their own k-mesh, these sums have 0.61 states per eV and atom at the Fermi level.", "The resistivity times λ is 13.5 × 10⁻¹⁶ Ω m² along a, 15.1 along b and 17.2 along c, with a harmonic mean of 15.1."]}, "run_times": {"this_property": ["r²SCAN single point with band energies, 5 runs (12 atoms, 216 k-points): from 8 s (bands at 80 k-points) to 20 s (bands at 320 k-points) on 16 vCPUs (AMD EPYC), summing to 74 s.", "BoltzTraP2, band interpolation and Boltzmann transport, 3 runs (12 atoms, 7 bands): from 10 s (80 irreducible k-points) to 11 s (478 irreducible k-points) on 4 vCPUs (Intel Xeon), summing to 31 s.", "Together these used 22 vCPU-minutes."]}}